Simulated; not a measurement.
{"formula": "LaNi5", "space_group": "P6/mmm", "property": "the elastic constants, and the bulk, shear and Young's moduli, in HSE06+D3", "method": {"name": "small strains in HSE06, starting from the crystal as relaxed in HSE06+D3", "program": "dft", "run_in": "HSE06+D3", "in_general": "The crystal is relaxed in HSE06, with D3 dispersion if its ground state is in HSE06+D3 or has layers, chains or molecules, and strained slightly along each independent direction, in its magnetic order. Each cell's atoms are relaxed on a coarse k-mesh, and r²SCAN's change of stress on a fine one corrects for that, except in magnetic, correlated or nearly gapless insulators. The moduli are Hill's means at 0 K. The DFT code relaxes the crystal and each strained cell's atoms, and gives the stresses. Our own scripts combine them and fit the constants.", "caveats": ["Those differ slightly, which adds to the error of any difference between the runs, and can by itself fail a check."]}, "caution": "Some of these results are doubtful; see the notes after them.", "structure": {"cell": {"a": 4.818, "c": 4.063}, "sites": [["La", "1a", 0, 0, 0], ["Ni", "2c", "1/3", "2/3", 0], ["Ni", "3g", 0.5, 0, 0.5]], "relaxed_in": "HSE06+D3", "starting_structure": "a measured one from the Crystallography Open Database"}, "values": {"bulk_modulus_in_HSE06+D3_in_GPa": 144, "shear_modulus_in_HSE06+D3_in_GPa": 63, "Young's_modulus_in_HSE06+D3_in_GPa": 164}, "notes_on_the_results": {"notes": ["The DFT code strained the relaxed crystal in HSE06+D3. Its largest moment is 0.70 μB. Its stresses are corrected for a coarse k-mesh by runs of r²SCAN+rVV10. r²SCAN+rVV10 has next to no gap there, so a second coarse mesh checks that correction. HSE06 is poor for d metals. In a magnetic alloy or element, HSE06+D3 has several states of the d orbitals, and one of lower symmetry may lie below this one. In our tests in HSE06 one did in four of eight such metals, by 0.04 to 0.21 eV per atom.", "Elastic constants in GPa (atoms relaxed under strains of about 2%, x along a and y in the plane of a and b): C₁₁ = 234, C₁₂ = 129, C₁₃ = 81.6, C₃₃ = 249, C₄₄ = 62.4.", "A polycrystal, by Hill's mean: bulk modulus 144 GPa, shear modulus 62.5 GPa, Young's modulus 164 GPa, Poisson's ratio 0.31.", "With 252 k-points on the coarse mesh in place of 150, the bulk and shear moduli are 145 and 59.6 GPa, and single strains' stiffnesses move by up to 8%.", "Held at HSE06+D3's lattice and not its own, and with its atoms relaxed, r²SCAN+rVV10 gives a bulk modulus of 162 GPa and a shear modulus of 65.5 GPa."], "on_the_method": {"caveats": ["The DFT code strained the relaxed crystal in HSE06+D3. Its largest moment is 0.70 μB. Its stresses are corrected for a coarse k-mesh by runs of r²SCAN+rVV10.", "With 252 k-points on the coarse mesh in place of 150, the bulk and shear moduli are 145 and 59.6 GPa, and single strains' stiffnesses move by up to 8%.", "r²SCAN+rVV10 has next to no gap there, so a second coarse mesh checks that correction. HSE06 is poor for d metals. In a magnetic alloy or element, HSE06+D3 has several states of the d orbitals, and one of lower symmetry may lie below this one. In our tests in HSE06 one did in four of eight such metals, by 0.04 to 0.21 eV per atom."]}}, "run_times": {"this_calculation": ["r²SCAN+rVV10 relaxation in a fixed cell for the elastic constants, 10 runs (6 atoms, 3,332 k-points, spin-polarised): from 22 s (1 step) to 12 min (4 steps) on 16 vCPUs, summing to 27 min.", "HSE06+D3 relaxation in a fixed cell for the elastic constants, 5 runs (6 atoms, 150 k-points, spin-polarised): from 2.0 min (1 step) to 10 min (3 steps) on 16 vCPUs, summing to 23 min.", "r²SCAN+rVV10 single point for the elastic constants, 16 runs (6 atoms, spin-polarised): from 8 s (150 k-points) to 19 s (252 k-points) on 4 vCPUs (AMD EPYC), summing to 3.2 min.", "r²SCAN+rVV10 single point for the elastic constants, 2 runs (6 atoms, spin-polarised): 15 s (150 k-points) and 35 s (252 k-points) on 4 vCPUs (AMD EPYC).", "r²SCAN+rVV10 single point for the elastic constants, 10 runs (6 atoms, 3,332 k-points, spin-polarised): 19 to 79 s each on 16 vCPUs, summing to 7.3 min.", "HSE06+D3 single point for the elastic constants, 4 runs (6 atoms, 252 k-points, spin-polarised): 2.5 to 8.3 min each on 16 vCPUs, summing to 21 min.", "Together these used 21 vCPU-hours."]}}